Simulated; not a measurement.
{"formula": "K4BaF6", "space_group": "R-3c", "property": "spin–orbit splittings at the band edges", "method": {"name": "r²SCAN with spin–orbit coupling", "program": "dft", "known_error": "In our tests on 11 semiconductors with no atom heavier than tellurium, r²SCAN's split-off energies were typically 5% under the measured ones (in Carrier and Wei, arXiv:cond-mat/0403409), while its gaps are usually too narrow, and its spin splittings have had only one test against measurement (Sakano et al., arXiv:1205.3005)."}, "notes": ["The bands, and so the gap, were made self-consistent with spin–orbit coupling, with no atom moved.", "The crystal has an inversion, which with time reversal keeps every level twofold, so no band's spins are split.", "The remaining notes are on the crystal's structure and ground state.", "The gap of a halide in r²SCAN is typically 25 to 35% too narrow, by our tests."], "values": {"r²SCAN_gap_without_the_coupling_eV": 6.23, "r²SCAN_gap_with_the_coupling_eV": 6.19, "valence_top_at": "Γ", "conduction_bottom_at": "Γ", "valence_spin_splitting_meV": 0, "valence_spin_splitting_coefficient_α_eV_Å": 0, "conduction_spin_splitting_meV": 0, "conduction_spin_splitting_coefficient_α_eV_Å": 0}, "structure": {"cell": {"a": 10.868, "c": 13.411}, "sites": [["K", "6a", 0, 0, 0.25], ["K", "18e", 0.3461, 0, 0.25], ["Ba", "6b", 0, 0, 0], ["F", "36f", 0.0354, 0.1982, 0.3853]], "relaxed_in": "r²SCAN", "starting_structure": "a guess, made by putting other elements into a known structure and scaling its cell"}, "ground_state": {"method": "r²SCAN", "program": "dft", "energy_above_hull_meV_per_atom": 136, "magnetic_order": "none"}, "notes_on_the_results": {"notes": ["Without the coupling, neither edge is a threefold level that lies clear of the other bands, so no split-off energy is given."]}, "run_times": {"this_property": ["r²SCAN+SOC single point with band energies (22 atoms, 3×3×3 k-mesh, with a search for the band edges over many further k-points): 28 s on 16 vCPUs (Intel Xeon)."]}}